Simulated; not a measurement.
{"formula": "K2AlF5·H2O", "space_group": "Cmcm", "property": "point defect", "of": {"defect": "V on Al's site"}, "method": {"name": "r²SCAN supercell at one k-point, searched from several starting structures in PBEsol, corrected for its size, and set against HSE06's band edges", "program": "VASP 6.6.1, with our DFT code for the band edges and the permittivity, and pydefect 0.10.1 for the correction", "known_error": "Twenty-nine levels of Ti to Cu, nearly all in tetrahedral semiconductors, were 0.2 eV from measured ones on average, but both in gaps of over 3.5 eV were 0.8 too high; formation energies were 0.5 eV off for Schottky and Frenkel pairs, nearly all in halides, and a like calculation of neutral oxygen vacancies was 0.8 eV off."}, "notes": ["Charges from +2 to −2 were calculated, in a supercell of 88 atoms whose images lie 11.0 Å apart. There, at one mean-value k-point, away from Γ, VASP relaxed 25 defect structures with PBEsol, and then, with r²SCAN, the best at each charge that the defect held. A relaxation stops, often at its first step in the second functional, once it is predicted to gain under 4 meV more in the first or 8 meV in the second, and that gain is counted. One that runs out of steps may have up to 50 meV left. The size correction (after Kumagai and Oba) uses a static permittivity of 5.5 to 6.1 by axis.", "Only the nearest neighbours are listed, so longer bonds may be left out.", "The remaining notes are on the crystal's structure and ground state.", "The gap in r²SCAN is typically 20 to 30% too narrow, by our tests."], "caution": "Some of these results are doubtful; see the notes after them.", "structure": {"cell": {"a": 9.045, "b": 7.992, "c": 7.489}, "sites": [["K", "8g", 0.2161, 0.2809, 0.25], ["Al", "4a", 0, 0, 0], ["O", "4c", 0, 0.5315, 0.25], ["H", "8f", 0, 0.3938, 0.6474], ["F", "4c", 0, 0.0016, 0.25], ["F", "8e", 0.1967, 0, 0], ["F", "8f", 0, 0.2238, 0.5]], "relaxed_in": "r²SCAN", "starting_structure": "a measured one from the Crystallography Open Database"}, "values": {"stable_charges": null, "transition_levels": null, "formation_energy_with_fermi_level_at_valence_band_top_eV": null, "formation_energy_with_fermi_level_in_mid_gap_eV": null}, "ground_state": {"method": "r²SCAN", "program": "our DFT code", "energy_above_hull_meV_per_atom": 0, "magnetic_order": "none"}, "notes_on_the_results": {"notes": ["The band edges are HSE06's, by our DFT code, 8.4 eV apart. Aligned by the mean electrostatic potential, HSE06's valence-band top lies 0.98 eV below r²SCAN's, and its conduction-band bottom 0.27 eV above r²SCAN's, whose gap is 7.11 eV with the supercell's settings. Unless it is said below, a deep level stays put while those edges move, so its depth changes by that edge's shift.", "The defect's levels aren't settled, since at a charge of +2, +1 and −1 a run didn't finish or didn't settle.", "The study goes on without counting those runs of the defect, so none of the numbers below is settled. That leaves no calculated state at a charge of +2, though one there may be stable. It may lie far lower, so any formation energy below may be far too high, and any charge beyond those that were calculated is a guess. As the Fermi level rises through the gap, the defect's charge goes from +1 to 0, then −1. (+1/0) lies 2.77 eV above the valence-band top and 5.59 eV below the conduction-band bottom. (0/−1) lies 5.96 eV above the valence-band top and 2.39 eV below the conduction-band bottom.", "At a charge of +1, with one unpaired electron and 88% of the atoms' spin on one V, it has 6 F at 1.81 to 1.89 Å, where Al had 6 F at 1.78 to 1.87 Å. At a charge of 0, with two unpaired electrons and 98% of the atoms' spin on one V, it has 6 F at 1.92 to 1.99 Å, where Al had 6 F at 1.78 to 1.87 Å. At a charge of −1, with three unpaired electrons and 97% of the atoms' spin on one V, it has 6 F at 2.06 Å, where Al had 6 F at 1.78 to 1.87 Å.", "Formation energy, not settled: 0.44 eV with the Fermi level in mid-gap (−2.33 eV at the valence-band top and −1.96 eV at the conduction-band bottom), under the conditions of growth that favour the defect most, with chemical potentials, counted from the elements at 0 K, of −4.56 eV for V and −6.68 eV for Al, in equilibrium with H₂ gas at 1000 K and 1 bar, solid H₂O from the Materials Project, solid K₂VF₆ from OQMD and solid K₂VOF₄ from the Materials Project. Where the energy is below zero, the defect would form until it had moved the Fermi level.", "At a charge of +1 the defect can capture an electron from the conduction-band bottom, which frees 5.59 eV. Its luminescence isn't settled, since its levels aren't, so these numbers are only for information. The atoms then move, by 1.9 amu^½ Å in mass-weighted distance, and give 1.44 eV to phonons, so the emission peaks at 4.14 eV. Of that relaxation, 0.66 eV is the correction for the cell's size, mostly for the ions' polarisation beyond it. The motion and its forces are only those within the cell. By the forces that set off that motion, the phonons' mean energy is 79 meV, and so the Huang–Rhys factor is 18. That makes the band 0.80 eV wide at half its height in the cold, and 0.83 eV at 300 K. The two states' parabolas cross 3.0 eV up, which is the classical barrier to capture without light. Any error in HSE06's gap passes into these energies.", "At a charge of +2, +1 and −1 at least one starting structure didn't settle, or rearranged the whole cell, and is left out. Where V has a partly filled d or f shell, its levels are less sure, since r²SCAN misplaces such a shell."]}, "run_times": {"this_property": ["Our DFT code, r²SCAN single point (22 atoms, 36 k-points): 26 s on 4 vCPUs (Intel Xeon).", "Our DFT code, HSE06 single point (22 atoms, 3×3×3 k-mesh): 17 s on 16 vCPUs (AMD EPYC).", "Our DFT code, r²SCAN single point with band energies (22 atoms, 64 k-points, bands at 4 k-points): 22 s on 4 vCPUs (Intel Xeon).", "Our DFT code, r²SCAN DFPT Γ-point phonons, permittivity and Born charges with their ground state (22 atoms, 36 k-points, further k-points of its own for the field's response): 30 s on 16 vCPUs (AMD EPYC).", "pydefect, finite-size charge corrections, 18 runs: 2 to 4 s each on 4 vCPUs, summing to 41 s.", "Its runs, timed or not, include those on the perfect crystal, and any on an element, but not those behind its hull of competing phases."]}}